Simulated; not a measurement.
{"formula": "KB3N2H12", "space_group": "Cmcm", "property": "phonon spectrum", "method": {"name": "harmonic phonons by finite displacements in r²SCAN", "program": "Our DFT code for the forces and phonopy 4.13 for the interpolation, with our own scripts for the force constants and sums", "known_error": "In our tests of r²SCAN, 11 of 136 crystals with a measured structure had an imaginary mode, and in 7 crystals whose lowest mode was at 20i to 73i cm⁻¹, VASP's lay within 9 cm⁻¹ of it."}, "notes": ["The force constants are from frozen waves at 6 distinct wavevectors, on a superlattice that is at least 8 Å across.", "The LO–TO splitting is from Born charges and ε∞ found by perturbation theory in our DFT code with r²SCAN.", "The optical frequencies at Γ are without the shift of the longitudinal modes.", "The zone's boundary is listed only where a wave doubles the cell.", "A negative frequency is an imaginary one.", "Wavevectors q are in the reciprocal axes of the conventional cell. After ≡ comes the shortest equivalent one.", "The remaining notes are on the crystal's structure and ground state.", "The gap in r²SCAN is typically 20 to 30% too narrow, by our tests."], "caution": "Some of these results are doubtful; see the notes after them.", "structure": {"cell": {"a": 5.132, "b": 7.313, "c": 19.092}, "sites": [["K", "4a", 0, 0, 0], ["B", "4c", 0, 0.273, 0.25], ["B", "8f", 0, 0.2678, 0.1132], ["N", "8f", 0, 0.3925, 0.1811], ["H", "8f", 0, 0.1068, 0.1303], ["H", "8g", 0.1967, 0.1813, 0.25], ["H", "16h", 0.157, 0.4777, 0.1804], ["H", "16h", 0.195, 0.2956, 0.0779]], "relaxed_in": "r²SCAN", "starting_structure": "a measured one from the Crystallography Open Database"}, "values": {"has_imaginary_modes": true, "most_imaginary_frequency_cm-1": -198, "most_imaginary_at": "q = (1, 0, 1/2) ≡ (0, 1, 1/2)", "highest_frequency_cm-1": 3484, "optical_frequencies_at_gamma_cm-1": [-197, -194, -194, -192, 29, 36, 40, 50, 65, 78, 83, 84, 102, 102, 117, 144, 155, 159, 188, 217, 221, 247, 250, 256, 263, 383, 390, 403, 403, 650, 650, 708, 708, 815, 817, 824, 824, 833, 834, 877, 882, 888, 888, 893, 894, 978, 978, 1019, 1019, 1060, 1061, 1097, 1097, 1137, 1137, 1165, 1171, 1171, 1173, 1174, 1174, 1183, 1183, 1203, 1205, 1207, 1209, 1214, 1214, 1220, 1228, 1228, 1237, 1242, 1259, 1259, 1271, 1629, 1629, 1638, 1638, 2364, 2365, 2366, 2366, 2373, 2373, 2377, 2385, 2385, 2400, 2401, 2401, 2444, 2444, 2467, 2467, 3426, 3426, 3428, 3428, 3475, 3476, 3477, 3477], "highest_longitudinal_frequency_at_gamma_cm-1": 3483, "frequencies_at_zone_boundary_cm-1": {"q = (1, 0, 1/2) ≡ (0, 1, 1/2)": [-198, -198, -190, -190, 38, 38, 81, 81, 99, 99, 109, 109, 109, 109, 120, 120, 138, 138, 170, 170, 185, 185, 226, 226, 235, 235, 258, 258, 380, 380, 399, 399, 660, 660, 706, 706, 810, 810, 818, 818, 822, 822, 879, 879, 891, 891, 900, 900, 971, 971, 1020, 1020, 1040, 1040, 1102, 1102, 1144, 1144, 1165, 1165, 1168, 1168, 1174, 1174, 1183, 1183, 1200, 1200, 1204, 1204, 1205, 1205, 1230, 1230, 1239, 1239, 1256, 1256, 1259, 1259, 1641, 1641, 1656, 1656, 2377, 2377, 2377, 2377, 2379, 2379, 2384, 2384, 2386, 2386, 2388, 2388, 2464, 2464, 2472, 2472, 3428, 3428, 3435, 3435, 3475, 3475, 3476, 3476], "q = (1, 0, 0) ≡ (0, 1, 0)": [-198, -197, -190, -190, 36, 41, 80, 82, 93, 107, 109, 109, 110, 114, 115, 122, 127, 144, 165, 178, 178, 189, 226, 227, 234, 236, 255, 260, 378, 382, 399, 399, 660, 661, 706, 707, 810, 810, 817, 818, 822, 823, 878, 879, 890, 892, 900, 900, 971, 972, 1019, 1020, 1039, 1040, 1102, 1102, 1144, 1144, 1164, 1165, 1168, 1169, 1174, 1174, 1182, 1183, 1199, 1200, 1204, 1204, 1205, 1205, 1230, 1230, 1239, 1240, 1256, 1256, 1259, 1259, 1641, 1641, 1656, 1656, 2377, 2377, 2377, 2377, 2379, 2379, 2383, 2384, 2386, 2386, 2388, 2388, 2464, 2464, 2471, 2472, 3428, 3428, 3435, 3435, 3475, 3475, 3477, 3477], "q = (0, 0, 1/2)": [-196, -196, -193, -193, 18, 18, 29, 29, 38, 38, 62, 62, 71, 71, 96, 96, 101, 101, 156, 156, 184, 184, 219, 219, 249, 249, 260, 260, 386, 386, 405, 405, 650, 650, 708, 708, 817, 817, 824, 824, 834, 834, 882, 882, 888, 888, 894, 894, 978, 978, 1019, 1019, 1060, 1060, 1097, 1097, 1137, 1137, 1171, 1171, 1173, 1173, 1174, 1174, 1183, 1183, 1204, 1204, 1208, 1208, 1214, 1214, 1228, 1228, 1237, 1237, 1259, 1259, 1271, 1271, 1629, 1629, 1638, 1638, 2365, 2365, 2366, 2366, 2373, 2373, 2385, 2385, 2400, 2400, 2401, 2401, 2444, 2444, 2467, 2467, 3426, 3426, 3428, 3428, 3475, 3475, 3477, 3477], "q = (1/2, 1/2, 0)": [-170, -167, -161, -159, 37, 48, 67, 76, 93, 101, 106, 106, 115, 123, 131, 133, 133, 135, 140, 153, 166, 186, 231, 232, 251, 252, 253, 254, 379, 381, 398, 400, 658, 658, 710, 710, 811, 811, 819, 819, 833, 833, 876, 876, 893, 893, 894, 894, 974, 974, 1018, 1018, 1056, 1056, 1101, 1102, 1140, 1140, 1162, 1163, 1168, 1168, 1171, 1171, 1186, 1186, 1202, 1204, 1205, 1207, 1210, 1214, 1217, 1217, 1237, 1238, 1240, 1243, 1261, 1261, 1629, 1629, 1636, 1636, 2366, 2366, 2369, 2370, 2377, 2377, 2379, 2380, 2399, 2400, 2406, 2407, 2446, 2446, 2488, 2488, 3425, 3425, 3429, 3429, 3478, 3478, 3482, 3482], "q = (1/2, 1/2, 1/2)": [-169, -169, -160, -160, 43, 43, 77, 77, 89, 89, 106, 106, 127, 127, 129, 129, 133, 133, 143, 143, 178, 178, 231, 231, 251, 251, 254, 254, 380, 380, 399, 399, 658, 658, 710, 710, 811, 811, 819, 819, 833, 833, 876, 876, 893, 893, 894, 894, 974, 974, 1018, 1018, 1056, 1056, 1101, 1101, 1140, 1140, 1163, 1163, 1168, 1168, 1171, 1171, 1186, 1186, 1203, 1203, 1206, 1206, 1212, 1212, 1217, 1217, 1237, 1237, 1242, 1242, 1261, 1261, 1629, 1629, 1636, 1636, 2366, 2366, 2370, 2370, 2377, 2377, 2380, 2380, 2399, 2399, 2407, 2407, 2446, 2446, 2488, 2488, 3425, 3425, 3429, 3429, 3478, 3478, 3482, 3482]}, "dispersion_cm-1": {"(ζ, 0, 0)": {"ζ = 0": [-197, -194, -192, -188, 0, 0, 0, 29, 36, 50, 51, 65, 78, 84, 99, 102, 102, "…", 3428, 3475, 3476, 3477, 3483], "ζ = 1/2*": [-171, -169, -161, -160, 54, 72, 76, 86, 86, 88, 96, 114, 116, 122, 124, 124, "…", 3429, 3429, 3478, 3478, 3483, 3483], "ζ = 1": [-198, -197, -190, -190, 36, 41, 80, 82, 93, 107, 109, 109, 110, 114, 115, "…", 3435, 3475, 3475, 3477, 3477]}, "(0, ζ, 0)": {"ζ = 0": [-197, -194, -194, -192, 0, 0, 0, 29, 36, 40, 50, 65, 78, 83, 84, 102, 105, "…", 3433, 3475, 3476, 3477, 3477], "ζ = 1/2*": [-200, -198, -190, -188, 46, 58, 62, 68, 74, 81, 87, 90, 100, 103, 106, "…", 3434, 3475, 3475, 3477, 3477], "ζ = 1": [-198, -197, -190, -190, 36, 41, 80, 82, 93, 107, 109, 109, 110, 114, 115, "…", 3435, 3475, 3475, 3477, 3477]}, "(0, 0, ζ)": {"ζ = 0": [-197, -194, -194, -192, 0, 0, 0, 29, 36, 40, 52, 65, 78, 83, 84, 102, 102, "…", 3428, 3475, 3476, 3477, 3477], "ζ = 1/4*": [-197, -195, -193, -192, 9, 15, 26, 29, 37, 39, 46, 66, 77, 86, 88, "…", 3428, 3475, 3475, 3477, 3477], "ζ = 1/2": [-196, -196, -193, -193, 18, 18, 29, 29, 38, 38, 62, 62, 71, 71, 96, 96, 101, 101, 156, 156, 184, 184, 219, 219, 249, 249, 260, 260, 386, 386, "…", 2467, 2467, 3426, 3426, 3428, 3428, 3475, 3475, 3477, 3477]}}, "density_of_states": {"bin_width_cm-1": 200, "percent_of_modes": [17, 8, 1, 4, 13, 15, 13, 0, 4, 0, 0, 10, 5, 0, 0, 0, 0, 7], "percent_imaginary": 3.7}, "mean_frequency_cm-1": null, "zero_point_energy_meV_per_atom": null, "vibrational_entropy_J_per_K_mol_atoms": null, "isochoric_heat_capacity_J_per_K_mol_atoms": null}, "ground_state": {"method": "r²SCAN", "program": "our DFT code", "energy_above_hull_meV_per_atom": 67, "magnetic_order": "none"}, "notes_on_the_results": {"notes": ["There are imaginary modes at 6 of the 6 wavevectors that were calculated. The lowest calculated mode is 198i cm⁻¹ at q = (1, 0, 1/2) ≡ (0, 1, 1/2). It has 84% of its kinetic energy on H and 12% on B. H moves furthest. So the crystal would distort at 0 K, unless zero-point motion prevents it. Heat can make such a structure stable, which harmonic phonons can't show.", "The sums over the modes don't count as values, since they need every mode to be real. With every imaginary mode, which is 3.7% of all, taken as a real one of the same size, the sums over the zone give a mean frequency of 1189 cm⁻¹, a zero-point energy of 221.2 meV per atom, and at 298 K an entropy of 10.6 and a heat capacity of 9.0 J/(K·mol of atoms). The lowest gap in the spectrum runs from 200 to 217 cm⁻¹.", "The dispersion's lines are in the reciprocal axes of the conventional cell, and run from Γ up to the wave that doubles the primitive cell. A point with * is interpolated, which is least sure for the lowest branches, and can make a real mode imaginary. At ζ = 0 the longitudinal modes have their shift for that direction. On a superlattice under 10 Å across, a low mode with * can be off by half or more, as one was in our test of HfVGe. A mode with * that lies below the lowest calculated one may be the interpolation's own error. Only the lowest and the highest modes are listed, and … stands for the rest.", "The remaining notes are on the crystal's structure and ground state.", "Its volume ends 7% larger and its cell's a ends 9% longer than in the measured structure from which it began, which is beyond the usual error."]}, "run_times": {"this_property": ["Our DFT code, r²SCAN single point (36 atoms, 64 k-points): 22 s on 4 vCPUs (AMD EPYC).", "Our DFT code, r²SCAN single point, 140 runs: from 7 s (36 atoms, 64 k-points) to 23 s (72 atoms, 32 k-points) on 16 vCPUs (AMD EPYC), summing to 34 min.", "Our DFT code, r²SCAN DFPT permittivity and Born charges with their ground state (36 atoms, 32 k-points, further k-points of its own for the field's response): 13 s on 16 vCPUs (AMD EPYC).", "phonopy, phonon spectrum and thermal properties from given force constants (36 atoms): 11 s on 4 vCPUs (AMD EPYC).", "phonopy, phonon density of states from given force constants (36 atoms): 5 s on 4 vCPUs (AMD EPYC).", "phonopy, phonon dispersion from given force constants (36 atoms): 2 s on 4 vCPUs (AMD EPYC).", "Together these used 9.3 vCPU-hours."]}}